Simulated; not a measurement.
{"formula": "C2H10GaN", "space_group": "C2/c", "property": "band gap", "method": {"name": "HSE06, without phonons or spin–orbit coupling, but for the values that name the coupling", "program": "dft", "known_error": "In our tests on crystals of molecules or rare-gas atoms, HSE06's gap was 2 to 4.6 eV narrower than our G₀W₀'s and 3.8 narrower than one measured band gap, though 0.3 above one edge of absorption."}, "notes": ["Coordinates of k are in the reciprocal axes of the conventional cell."], "structure": {"cell": {"a": 16.448, "b": 6.163, "c": 10.087, "beta": 100.77}, "sites": [["N", "8f", 0.1394, 0.239, 0.0696], ["H", "8f", 0.0312, 0.1577, 0.1394], ["H", "8f", 0.0445, 0.1915, 0.9018], ["H", "8f", 0.0633, 0.4315, 0.171], ["H", "8f", 0.0753, 0.4672, 0.9311], ["H", "8f", 0.1076, 0.2084, 0.5472], ["H", "8f", 0.1182, 0.2182, 0.2683], ["H", "8f", 0.14, 0.2824, 0.8627], ["H", "8f", 0.1885, 0.3421, 0.0969], ["H", "8f", 0.2439, 0.0795, 0.7168], ["H", "8f", 0.2348, 0.0487, 0.4502], ["Ga", "8f", 0.1893, 0.0711, 0.5733], ["C", "8f", 0.0847, 0.2637, 0.1685], ["C", "8f", 0.0972, 0.2996, 0.9327]], "relaxed_in": "r²SCAN+rVV10", "starting_structure": "a measured one from the Crystallography Open Database"}, "values": {"band_gap_eV": 6.43, "gap_type": "indirect, but nearly direct", "valence_top_at": "Γ", "conduction_bottom_at": "zone-boundary point k = (1, 0, 0)", "least_direct_gap_eV": 6.44, "least_direct_gap_at": "Γ", "band_gap_with_spin_orbit_eV": 6.43}, "ground_state": {"method": "r²SCAN+rVV10", "program": "dft", "energy_above_hull_meV_per_atom": 162, "band_gap_eV": 5.6, "magnetic_order": "none"}, "notes_on_the_results": {"notes": ["Spin–orbit coupling doesn't change the gap in r²SCAN on this structure, and so is taken not to change HSE06's.", "The remaining notes are on the crystal's structure and ground state.", "Its volume ends 8% smaller than in the measured structure from which it began. The calculation leaves out thermal and zero-point expansion."]}, "run_times": {"this_property": ["HSE06 single point with band energies (56 atoms, 15 k-points, bands at 8 k-points): 25 s on 16 vCPUs (AMD EPYC).", "r²SCAN single point, 2 runs (56 atoms): 6 s (24 k-points) and 10 s (72 k-points) on 16 vCPUs (AMD EPYC).", "r²SCAN single point with band energies, 3 runs (56 atoms, 24 k-points): from 8 s (bands at 10 k-points) to 19 s (bands at 63 k-points) on 16 vCPUs (AMD EPYC), summing to 36 s.", "r²SCAN+SOC single point with band energies (56 atoms, 24 k-points, with a search for the band edges over many further k-points): 21 s on 16 vCPUs (AMD EPYC).", "Together these used 26 vCPU-minutes.", "Of these, the runs added for a study of the band edges with spin–orbit coupling (methods run: r²SCAN, r²SCAN+SOC) used 19 vCPU-minutes.", "A calculation may also rest on runs that weren't added for it."]}}